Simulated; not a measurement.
{"formula": "La3SmN4", "space_group": "P2/c", "property": "refractive index and optical absorption", "method": {"name": "r²SCAN by independent particles, moved to HSE06's gap, without excitons, local fields, phonons or spin–orbit coupling", "program": "our DFT code", "known_error": "We have no test with 4f electrons held in the core, and in our tests on 54 other crystals with direct gaps over 1.2 eV, it missed the refractive index measured below the gap by 3% on average."}, "notes": ["The onsets share the error of HSE06's gap. In our tests on six semiconductors with 4f electrons in the core, HSE06's gap was narrower than the measured one, mostly an edge of absorption, by 0.35 eV on average and by up to 0.6.", "Coordinates of k are in the reciprocal axes of the conventional cell.", "The remaining notes are on the crystal's structure and ground state.", "Sm is calculated as trivalent, with its 4f electrons held in the core, so their moment and levels are left out. Its PAW file is pslibrary's, regenerated with an added f projector that was set by agreement with VASP.", "Sm's empty 4f level may really lie below the conduction band, and narrow the gap."], "caution": "The crystal's structure or ground state is in some doubt; see the notes after the results.", "values": {"refractive_index_at_long_wavelengths": 3.22, "electronic_permittivity": 10.4, "refractive_index_at_589_nm": 2.69, "refractive_index_at_589_nm_by_polarisation": {"at 34° from a": 2.65, "at 54° from c": 2.7, "along b": 2.71}, "birefringence_at_long_wavelengths": 0.033, "birefringence_at_589_nm": 0.062, "abbe_number": null, "onset_of_direct_absorption_at_1_per_μm_eV": 0.88, "onset_above_band_gap_eV": 0.06, "onset_of_direct_absorption_at_10_per_μm_eV": 1.04, "direct_absorption_at_589_nm_per_μm": 19, "efficiency_of_an_ideal_solar_cell_0.5_μm_thick_by_direct_absorption_percent": 25.6}, "structure": {"cell": {"a": 6.42, "b": 7.418, "c": 6.417, "beta": 109.46}, "sites": [["La", "2e", 0, 0.1237, 0.25], ["La", "2e", 0, 0.629, 0.25], ["La", "2f", 0.5, 0.3713, 0.25], ["Sm", "2f", 0.5, 0.8748, 0.25], ["N", "4g", 0.2518, 0.3636, 0.5064], ["N", "4g", 0.2575, 0.1265, 0.9973]], "relaxed_in": "r²SCAN", "starting_structure": "a calculated one from the Alexandria database"}, "ground_state": {"method": "r²SCAN", "program": "our DFT code", "energy_above_hull_meV_per_atom": 21, "magnetic_order_without_4f_moments": "none"}, "notes_on_the_results": {"notes": ["Every transition is moved up by 0.46 eV, which makes the least direct gap 0.86 eV, as in HSE06. The band gap in HSE06 is 0.82 eV, and without phonons nothing is absorbed between the two.", "The transition across r²SCAN's least direct gap, at a point near k = (0.52, 0.02, −0.47), is weak: its Kane energy 2|p|²/m is 0.07 eV, as a mean over polarisations. That is summed over the 2 transitions within about 0.03 eV of the lowest. The first transition at that point whose mean Kane energy is 1 eV or more lies 0.16 eV higher.", "The polarisations' onsets lie close together: their spread, from where one reaches 1 per μm to where all do, is 0.02 eV.", "Up to 8 eV, the mean ε₂, smoothed by 0.1 eV, has peaks of 6.7 at 1.2 eV and 7.0 at 6.4 eV.", "Light of 589 nm lies above the direct gap, so the index there is the real part of a complex one, which we haven't tested and which can change fast with the wavelength. The mean index doesn't rise from 656 nm to 486, where it is 2.78 and 2.58, so it has no Abbe number.", "Sunlight (AM1.5G) offers 53.3 mA/cm² above the band gap of 0.82 eV, of which a film 500 nm thick on a mirror, with no reflection at its front, absorbs 52.1. With only the radiative loss of a perfect absorber with that gap, a film's efficiency would be 25.6%. That is as uncertain as the absorption near the edge.", "The shift exceeds the gap that it corrects, so the strength of the absorption near the edge is uncertain. The 4f electrons of Sm are held in the core, so every transition from or to them is missing, and the real crystal can absorb light below these onsets. r²SCAN misplaces the f levels of La, so the transitions from or to them are unreliable.", "The remaining notes are on the crystal's structure and ground state.", "In r²SCAN, a gap as narrow as this crystal's is often half the real one, or less."]}, "run_times": {"this_property": ["Our DFT code, HSE06 single point with band energies (16 atoms, 60 k-points, bands at 8 k-points): 5.0 min on 16 vCPUs (AMD EPYC).", "Our DFT code, r²SCAN single point with independent-particle optics (16 atoms, 120 k-points, 60-point k-mesh for the optics, 204 bands, k·p interpolation between the k-points): 3.2 min on 4 vCPUs (AMD EPYC).", "Our DFT code, r²SCAN single point with independent-particle optics (16 atoms, 120 k-points, 1 k-point for the optics, 102 empty bands): 10 s on 16 vCPUs (AMD EPYC).", "Together these used 95 vCPU-minutes."]}}